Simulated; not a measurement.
{"material": "amorphous Mg₀.₇Si₀.₃O₁.₃ on Si", "family": "amorphous insulators on silicon, germanium and other cubic channels", "design": {"channel": "Si", "host": "Mg", "guest": "Si", "share": 0.3, "nitrogen": 0}, "what": "one cell of amorphous Mg₀.₇Si₀.₃O₁.₃", "formula": "Mg38O70Si16", "method": "Quenched from the melt with the learned potential PET-MAD, which also gave the vibrations, and relaxed with its cell in r²SCAN (our DFT code). The gap with vibrations is from one snapshot, so its difference from the gap at rest is noisy. A gap is at Γ. It passes over one filled level for every 20 anions, and up to as many empty ones that are spread over fewer than ten atoms. The optical permittivity is from r²SCAN in VASP.", "check_against_measurements": {"summary": "This method failed its check, against internal photoemission from one group on 12 channels and photoemission from seven groups on silicon. Between channels, a change in the insulator's conduction edge over the channel's valence edge was 0.68 eV off (root mean square), where 0.5 was allowed and predicting no change gives 0.70. A change of insulator was 0.69 eV off for electrons, against 0.64, and 0.87 for holes, against 0.92. Without silica, both were about twice as far off as predicting no change. Against internal photoemission, the conduction edges of insulators other than silica lay 0.5 eV too low on silicon, on average, and 0.5 eV too high on germanium. Barriers for holes were 0.7 eV too high on average, and Al₂O₃'s and HfO₂'s on silicon 0.9 to 2.3 eV too high. Nine of the alloy channels weren't compared, SiGe among them. The channel's gap, which the barrier for electrons subtracts, is unchecked, as are the density, the permittivity and the bonds.", "properties": {}}, "caveats": ["By our own rule, a cell is partly crystallised if its cations' strongest Bragg peak is over half a perfect crystal's. Glassy ones have 0.15 to 0.4 of it, and some lie between.", "The hybrid's gaps of these glasses can miss those of real films by about 2 eV either way. Silica's is 9.9 eV against a measured 8.9 (Afanas'ev and Stesmans, 2000)."], "quench_ps": 14.4, "partly_crystallised": false, "density_g_cm3": 2.821, "optical_permittivity_zz": 2.606, "gap_ev": {"r2scan": 4.182, "hse06": 5.239, "dielectric_dependent_pbe0": 7.289, "dielectric_dependent_pbe0_with_vibrations": 6.989}, "cations": {"Mg": {"anions_around": 4.579, "median_bond_angstrom": 2.029}, "Si": {"anions_around": 4.0, "median_bond_angstrom": 1.633}}, "largest_force_left_ev_angstrom": 0.012, "structure_from_learned_potential": {"lattice_angstrom": [[11.37, 0.0, 0.0], [0.0, 11.37, 0.0], [0.0, 0.0, 11.37]], "sites_fractional": [["Si", 0.9418, 0.1113, 0.0491], ["O", 0.3662, 0.2553, 0.6521], ["O", 0.3234, 0.5037, 0.5114], ["O", 0.2662, 0.7377, 0.0026], ["O", 0.9014, 0.1888, 0.4199], ["O", 0.4226, 0.7289, 0.1684], ["O", 0.0946, 0.5417, 0.5971], ["Mg", 0.2936, 0.2873, 0.275], ["O", 0.424, 0.4135, 0.3067], ["Si", 0.8128, 0.7532, 0.6705], ["O", 0.3019, 0.9228, 0.8134], ["O", 0.707, 0.0567, 0.1457], ["O", 0.926, 0.0833, 0.192], ["O", 0.6152, 0.5765, 0.1885], ["Mg", 0.1678, 0.4141, 0.5], ["O", 0.3927, 0.5413, 0.0297], ["Mg", 0.1804, 0.0337, 0.8972], ["Mg", 0.1088, 0.5229, 0.778], ["Si", 0.1188, 0.879, 0.2536], ["Si", 0.8229, 0.3081, 0.395], ["O", 0.1295, 0.2358, 0.2313], ["Mg", 0.0348, 0.373, 0.2253], ["Si", 0.5699, 0.0226, 0.1388], ["Mg", 0.5131, 0.4048, 0.6789], ["Mg", 0.0973, 0.8042, 0.0241], ["Si", 0.9667, 0.5565, 0.0691], ["Mg", 0.8169, 0.7234, 0.9519], ["Si", 0.326, 0.6508, 0.0994], ["O", 0.886, 0.9954, 0.9847], ["Mg", 0.6892, 0.209, 0.0197], ["Mg", 0.7101, 0.5394, 0.5294], ["Mg", 0.3419, 0.57, 0.8646], ["Si", 0.1037, 0.1424, 0.6555], ["O", 0.0815, 0.8912, 0.8749], ["Si", 0.7008, 0.2629, 0.7427], ["Si", 0.7385, 0.8964, 0.4499], ["Mg", 0.1747, 0.8065, 0.7617], ["O", 0.464, 0.6355, 0.3982], ["O", 0.4583, 0.5529, 0.739], ["O", 0.8659, 0.2283, 0.0146], ["Mg", 0.2754, 0.2856, 0.7993], ["O", 0.085, 0.4596, 0.3604], ["Mg", 0.9358, 0.3616, 0.6509], ["O", 0.0026, 0.8231, 0.1927], ["Si", 0.4194, 0.8744, 0.7488], ["O", 0.6621, 0.1755, 0.8481], ["Mg", 0.1961, 0.908, 0.4827], ["O", 0.3712, 0.9222, 0.4098], ["O", 0.7014, 0.664, 0.6558], ["O", 0.2272, 0.6487, 0.7678], ["Mg", 0.57, 0.2573, 0.4766], ["Mg", 0.8388, 0.9257, 0.1423], ["O", 0.8223, 0.8172, 0.7977], ["Mg", 0.1188, 0.6189, 0.299], ["Mg", 0.1979, 0.1021, 0.1373], ["O", 0.6947, 0.2542, 0.3657], ["O", 0.0578, 0.4408, 0.0628], ["O", 0.957, 0.5884, 0.2081], ["O", 0.2329, 0.4315, 0.8691], ["Mg", 0.581, 0.6674, 0.7857], ["O", 0.8112, 0.8538, 0.567], ["O", 0.3397, 0.2955, 0.0929], ["Mg", 0.953, 0.3555, 0.9453], ["Mg", 0.3784, 0.8786, 0.9902], ["O", 0.3161, 0.0709, 0.0082], ["O", 0.4952, 0.9821, 0.6898], ["O", 0.198, 0.7782, 0.3245], ["O", 0.1656, 0.1573, 0.7814], ["Mg", 0.032, 0.13, 0.3215], ["Mg", 0.3343, 0.6288, 0.6338], ["Si", 0.3973, 0.1891, 0.0135], ["O", 0.4353, 0.1319, 0.4659], ["O", 0.5342, 0.025, 0.2804], ["O", 0.5315, 0.9069, 0.0718], ["O", 0.4836, 0.7981, 0.8494], ["Mg", 0.6192, 0.6714, 0.3314], ["O", 0.4183, 0.2297, 0.8793], ["O", 0.0776, 0.1273, 0.0108], ["Mg", 0.8683, 0.7322, 0.2702], ["O", 0.188, 0.9268, 0.1389], ["Mg", 0.6946, 0.4737, 0.9324], ["O", 0.076, 0.2707, 0.5995], ["O", 0.2625, 0.2792, 0.4439], ["Mg", 0.8535, 0.1008, 0.5717], ["O", 0.6779, 0.4018, 0.7737], ["O", 0.9902, 0.6675, 0.9847], ["O", 0.9718, 0.4265, 0.7987], ["Si", 0.0457, 0.6729, 0.5613], ["O", 0.8356, 0.4068, 0.5021], ["Mg", 0.7665, 0.0906, 0.3103], ["O", 0.7186, 0.0359, 0.4786], ["O", 0.8237, 0.2309, 0.6808], ["Mg", 0.7444, 0.4621, 0.1712], ["O", 0.3229, 0.1124, 0.2634], ["O", 0.6379, 0.3706, 0.0629], ["Mg", 0.6056, 0.719, 0.0794], ["O", 0.8452, 0.4913, 0.0268], ["O", 0.811, 0.8968, 0.3275], ["O", 0.8642, 0.3783, 0.2769], ["O", 0.7715, 0.7711, 0.1155], ["O", 0.9948, 0.0491, 0.6619], ["O", 0.1, 0.9775, 0.3567], ["O", 0.2168, 0.0846, 0.5675], ["O", 0.5216, 0.1443, 0.0735], ["Mg", 0.9205, 0.5252, 0.3823], ["Mg", 0.3692, 0.7628, 0.3253], ["O", 0.0024, 0.6758, 0.4259], ["Mg", 0.5064, 0.1386, 0.7593], ["Mg", 0.4976, 0.897, 0.5345], ["O", 0.6646, 0.6405, 0.9296], ["Mg", 0.2352, 0.4323, 0.0417], ["O", 0.2286, 0.5764, 0.1721], ["O", 0.5941, 0.2423, 0.6448], ["Si", 0.3156, 0.191, 0.5364], ["O", 0.9338, 0.68, 0.6524], ["O", 0.5512, 0.4415, 0.5039], ["Si", 0.4365, 0.4967, 0.4242], ["Si", 0.4101, 0.0459, 0.3462], ["Mg", 0.5013, 0.4503, 0.1427], ["O", 0.7697, 0.616, 0.3848], ["O", 0.3941, 0.7948, 0.6299], ["Mg", 0.9324, 0.9508, 0.8242], ["O", 0.133, 0.7859, 0.5882], ["O", 0.6159, 0.8246, 0.4355]]}, "structure_after_r2scan": {"lattice_angstrom": [[11.594, 0.151, -0.006], [0.151, 11.114, -0.206], [-0.006, -0.206, 11.392]], "sites_fractional": [["Si", 0.9478, 0.1117, 0.0522], ["O", 0.3676, 0.269, 0.651], ["O", 0.3223, 0.5098, 0.5016], ["O", 0.262, 0.7254, 0.9902], ["O", 0.9003, 0.1889, 0.4218], ["O", 0.401, 0.7425, 0.1606], ["O", 0.0834, 0.5426, 0.5933], ["Mg", 0.2962, 0.2869, 0.2744], ["O", 0.4248, 0.4175, 0.2999], ["Si", 0.8046, 0.7638, 0.671], ["O", 0.2863, 0.9321, 0.7809], ["O", 0.7106, 0.0591, 0.1491], ["O", 0.9312, 0.0881, 0.1945], ["O", 0.6144, 0.5888, 0.184], ["Mg", 0.168, 0.4179, 0.4954], ["O", 0.3913, 0.5334, 0.0326], ["Mg", 0.183, 0.0327, 0.89], ["Mg", 0.108, 0.5198, 0.7753], ["Si", 0.1154, 0.8797, 0.2591], ["Si", 0.8208, 0.3113, 0.3971], ["O", 0.1328, 0.2361, 0.2325], ["Mg", 0.0322, 0.3727, 0.2205], ["Si", 0.5772, 0.0221, 0.1457], ["Mg", 0.5106, 0.4014, 0.6664], ["Mg", 0.0988, 0.8023, 0.0212], ["Si", 0.9645, 0.5556, 0.0668], ["Mg", 0.8198, 0.7227, 0.9485], ["Si", 0.3177, 0.6469, 0.0954], ["O", 0.8924, 0.9921, 0.9894], ["Mg", 0.6953, 0.2075, 0.0222], ["Mg", 0.7053, 0.545, 0.5278], ["Mg", 0.3335, 0.5741, 0.8672], ["Si", 0.1097, 0.1472, 0.6551], ["O", 0.0835, 0.8892, 0.8754], ["Si", 0.703, 0.2627, 0.7433], ["Si", 0.7349, 0.9074, 0.4535], ["Mg", 0.1716, 0.8054, 0.7548], ["O", 0.463, 0.6424, 0.3912], ["O", 0.4552, 0.5488, 0.7459], ["O", 0.8702, 0.2289, 0.0157], ["Mg", 0.2843, 0.285, 0.8011], ["O", 0.0831, 0.46, 0.3577], ["Mg", 0.9335, 0.3657, 0.6487], ["O", 0.0007, 0.824, 0.1997], ["Si", 0.4103, 0.8757, 0.7465], ["O", 0.6705, 0.1751, 0.849], ["Mg", 0.1904, 0.9109, 0.4879], ["O", 0.3735, 0.9162, 0.4076], ["O", 0.6929, 0.679, 0.655], ["O", 0.2233, 0.6435, 0.759], ["Mg", 0.6002, 0.1881, 0.4831], ["Mg", 0.8492, 0.9244, 0.1426], ["O", 0.8214, 0.8241, 0.8009], ["Mg", 0.1125, 0.6193, 0.2975], ["Mg", 0.2018, 0.0988, 0.1369], ["O", 0.6964, 0.2578, 0.367], ["O", 0.0546, 0.4357, 0.0585], ["O", 0.9549, 0.5855, 0.2071], ["O", 0.2304, 0.4326, 0.871], ["Mg", 0.5728, 0.6704, 0.7877], ["O", 0.8036, 0.8729, 0.575], ["O", 0.3271, 0.2786, 0.0892], ["Mg", 0.9552, 0.3503, 0.9377], ["Mg", 0.3846, 0.8661, 0.0152], ["O", 0.3214, 0.0486, 0.0082], ["O", 0.4961, 0.9739, 0.6892], ["O", 0.1912, 0.7774, 0.3318], ["O", 0.1646, 0.1675, 0.7837], ["Mg", 0.038, 0.1401, 0.3273], ["Mg", 0.3373, 0.6208, 0.6365], ["Si", 0.3962, 0.1719, 0.0136], ["O", 0.4363, 0.1266, 0.4697], ["O", 0.5387, 0.0284, 0.2861], ["O", 0.5443, 0.8983, 0.0823], ["O", 0.4657, 0.8054, 0.856], ["Mg", 0.6175, 0.6768, 0.3327], ["O", 0.4173, 0.2103, 0.8806], ["O", 0.0806, 0.1246, 0.012], ["Mg", 0.8694, 0.7342, 0.2758], ["O", 0.1837, 0.9206, 0.144], ["Mg", 0.6926, 0.4762, 0.9351], ["O", 0.0751, 0.2732, 0.5954], ["O", 0.2653, 0.2791, 0.442], ["Mg", 0.866, 0.0966, 0.5717], ["O", 0.6787, 0.4045, 0.775], ["O", 0.9902, 0.6668, 0.9849], ["O", 0.9713, 0.4302, 0.7979], ["Si", 0.0361, 0.6769, 0.5587], ["O", 0.8348, 0.4129, 0.5049], ["Mg", 0.7826, 0.0945, 0.3063], ["O", 0.7138, 0.0519, 0.4819], ["O", 0.8246, 0.2305, 0.6797], ["Mg", 0.7476, 0.4702, 0.1739], ["O", 0.3266, 0.105, 0.2623], ["O", 0.6423, 0.3731, 0.0659], ["Mg", 0.6202, 0.7268, 0.0787], ["O", 0.8435, 0.4947, 0.0248], ["O", 0.812, 0.9061, 0.3351], ["O", 0.8645, 0.3765, 0.2793], ["O", 0.7808, 0.7703, 0.1164], ["O", 0.0071, 0.0493, 0.6582], ["O", 0.0986, 0.9838, 0.3628], ["O", 0.2246, 0.0897, 0.5696], ["O", 0.5217, 0.1378, 0.0747], ["Mg", 0.9197, 0.5253, 0.3849], ["Mg", 0.3574, 0.7576, 0.3219], ["O", 0.994, 0.6815, 0.4231], ["Mg", 0.5211, 0.129, 0.7662], ["Mg", 0.4915, 0.8777, 0.5339], ["O", 0.6659, 0.6482, 0.9255], ["Mg", 0.2308, 0.4251, 0.041], ["O", 0.2215, 0.5776, 0.1678], ["O", 0.5962, 0.2353, 0.6484], ["Si", 0.3201, 0.1959, 0.5372], ["O", 0.9211, 0.6852, 0.643], ["O", 0.5507, 0.4594, 0.5047], ["Si", 0.439, 0.5011, 0.4209], ["Si", 0.4118, 0.0403, 0.3472], ["Mg", 0.5064, 0.4567, 0.1447], ["O", 0.7668, 0.6158, 0.3809], ["O", 0.3973, 0.7825, 0.6308], ["Mg", 0.9368, 0.9499, 0.8276], ["O", 0.1215, 0.7895, 0.5875], ["O", 0.6198, 0.8317, 0.4353]]}, "run_times": ["r²SCAN and HSE06 on the channel's crystal in our DFT code (8 atoms): 26 s on 16 vCPUs (Intel Xeon).", "melt, quench and vibrations of the glass with PET-MAD, 6 runs (124 atoms): 2,793 to 3,827 s each on 4 vCPUs (AMD EPYC).", "r²SCAN relaxation of the glass in our DFT code, 6 runs (124 atoms): 147 to 289 s each on 16 vCPUs (AMD EPYC, Intel Xeon).", "levels of the glass in our DFT code, once with HSE06 and twice with dielectric-dependent PBE0, 6 runs (124 atoms): 283 to 440 s each on 16 vCPUs (AMD EPYC, Intel Xeon).", "melt and quench of the insulator on the channel with PET-MAD, 10 runs (242 atoms): 721 to 1,336 s each on 16 vCPUs (AMD EPYC, Intel Xeon).", "r²SCAN relaxation of the stack in our DFT code, 10 runs (242 atoms): 90 to 285 s each on 16 vCPUs (AMD EPYC, Intel Xeon)."]}